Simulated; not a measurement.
{"formula": "Ca5MnS6", "space_group": "C2/m", "property": "electric field gradients and quadrupole couplings", "method": {"name": "r²SCAN", "program": "dft", "known_error": "In our tests on 74 crystals, none a known magnet or with a U, 83 quadrupole couplings lay typically 10% from the measured ones, but small ones can be far off, and in four salts with nearly degenerate d orbitals Fe's Mössbauer splittings were mostly 1.6 to 3 times too large."}, "notes": ["The gradients are for atoms at rest. Vzz is the tensor's principal value of largest size. A coupling is the size of eQVzz/h, for the isotope's tabulated quadrupole moment Q (Stone, IAEA, INDC(NDS)-0833, 2021). A site's number counts its element's sites in the structure's order.", "The gradients are those of the magnetic state, whose order, uneven filling of the orbitals or slight distortion can give a site a gradient or an asymmetry that the structure's symmetry forbids. Where it makes a site's atoms differ, the largest is given. An NQR line leaves out the hyperfine field of that order, which would split it.", "The remaining notes are on the crystal's structure and ground state.", "r²SCAN can choose the wrong magnetic order, or give one to a crystal that really has none."], "caution": "The crystal's structure or ground state is in some doubt; see the notes after the results.", "values": {"sites": {"Ca1": {"Vzz_1e21_V_per_m2": 1.44, "asymmetry": 0.4, "isotope": "43Ca", "quadrupole_coupling_size_MHz": 1.42, "highest_NQR_line_MHz": 0.299}, "Ca2": {"Vzz_1e21_V_per_m2": -0.74, "asymmetry": 0.1, "isotope": "43Ca", "quadrupole_coupling_size_MHz": 0.726, "highest_NQR_line_MHz": 0.155}, "Ca3": {"Vzz_1e21_V_per_m2": 0.28, "asymmetry": 0.1, "isotope": "43Ca", "quadrupole_coupling_size_MHz": 0.276, "highest_NQR_line_MHz": 0.059}, "Mn": {"Vzz_1e21_V_per_m2": -0.34, "asymmetry": 0.28, "Vzz_axis": "towards a neighbouring S", "isotope": "55Mn", "quadrupole_coupling_size_MHz": 2.7, "highest_NQR_line_MHz": 0.799}, "S1": {"Vzz_1e21_V_per_m2": 2.87, "asymmetry": 0.19, "isotope": "33S", "quadrupole_coupling_size_MHz": 4.81, "highest_NQR_line_MHz": 2.42}, "S2": {"Vzz_1e21_V_per_m2": 2.75, "asymmetry": 0.09, "isotope": "33S", "quadrupole_coupling_size_MHz": 4.61, "highest_NQR_line_MHz": 2.31}}}, "structure": {"cell": {"a": 6.878, "b": 11.918, "c": 6.876, "beta": 109.46}, "sites": [["Ca", "2a", 0, 0, 0], ["Ca", "4g", 0, 0.333, 0], ["Ca", "4h", 0, 0.1665, 0.5], ["Mn", "2d", 0, 0.5, 0.5], ["S", "4i", 0.2593, 0, 0.7417], ["S", "8j", 0.2425, 0.3387, 0.7438]], "relaxed_in": "r²SCAN", "starting_structure": "a calculated one from the Alexandria database"}, "ground_state": {"method": "r²SCAN", "program": "dft", "energy_above_hull_meV_per_atom": 38, "magnetic_order": "antiferromagnetic"}, "notes_on_the_results": {"notes": ["By Löwdin's projections, Mn's d orbitals hold 5.29 electrons, and dxy + dx²−y² − (dxz + dyz)/2 − dz² is 0.00, with z along the axis of Vzz. These counts move charge from anions to cations, so they compare only between sites with like neighbours, and to about 0.03 electron. A positive imbalance makes Vzz more positive, but uneven p orbitals, which aren't counted, often outweigh it.", "The remaining notes are on the crystal's structure and ground state.", "Without a U, the gap in r²SCAN of a compound with moments on an open d shell can be several times too narrow."]}, "run_times": {"this_property": ["r²SCAN single point with electric field gradients (24 atoms, 80 k-points, spin-polarised): 22 s on 16 vCPUs (AMD EPYC).", "r²SCAN single point (24 atoms, 80 k-points, spin-polarised): 59 s on 16 vCPUs (AMD EPYC).", "Together these used 22 vCPU-minutes."]}}